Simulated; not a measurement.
{"formula": "AgUBr5", "space_group": "C2/c", "property": "Bader charges", "method": {"name": "r²SCAN+rVV10, with Bader's analysis of the density", "program": "our DFT code", "known_error": "In our tests on over 100 crystals, our DFT code's and VASP's mean charges of an element differed by 0.01 e in the median, and by about 0.3 e at most, in perchlorates, where our DFT code's match a calculation with all the electrons."}, "notes": ["Sites are numbered by element in the order of the structure's list, and are given only where an element's atoms differ by 0.05 e or more.", "A Bader charge is not an oxidation state: in a salt it's usually smaller, and in an alloy it also counts how the atoms share the space.", "Our own script averages the atoms' charges, and gives any maximum of the density on a bond between two like atoms of a non-metal or metalloid to those atoms.", "The values leave out spin–orbit coupling.", "The remaining notes are on the crystal's structure and ground state.", "A partly filled 5f shell has several states in r²SCAN, and a calculation can end in one that is up to 0.1 eV per atom above the lowest, with another gap and another ranking of the magnetic orders.", "The ground state's moments on uranium are the spins alone, without the orbital moments that spin–orbit coupling brings. The real moments on uranium, and their order, may be quite different, or they may vanish.", "r²SCAN puts the filled 5f levels of uranium too high and the empty ones too low, so the real gap may be much wider than r²SCAN's, as it was by 1.5 to 2 eV in our tests of three dioxides.", "With spin–orbit coupling a gap in r²SCAN+rVV10 is usually too narrow, so it needn't be nearer the real one than the gap without.", "r²SCAN+rVV10 can choose the wrong magnetic order, or give one to a crystal that really has none."], "caution": "The crystal's structure or ground state is in some doubt; see the notes after the results.", "values": {"mean_charges_e": {"Ag": 0.49, "U": 2.19, "Br": -0.54}, "charges_of_unlike_sites_e": {"Br1": -0.63, "Br2": -0.49, "Br3": -0.53}, "mean_basin_volumes_Å3": {"Ag": 22.8, "U": 20.4, "Br": 36.4}}, "structure": {"cell": {"a": 13.28, "b": 6.806, "c": 10.587, "beta": 109.48}, "sites": [["Ag", "4e", 0, 0.3839, 0.25], ["U", "4a", 0, 0, 0], ["Br", "4e", 0, 0.8145, 0.25], ["Br", "8f", 0.12, 0.3311, 0.4912], ["Br", "8f", 0.1828, 0.1789, 0.1477]], "relaxed_in": "r²SCAN+rVV10", "starting_structure": "a calculated one from the Alexandria database"}, "ground_state": {"method": "r²SCAN+rVV10", "program": "our DFT code", "energy_above_hull_meV_per_atom": 52, "magnetic_order": "ferromagnetic", "kind_of_order_is_decided_in_this_method": false}, "notes_on_the_results": {"notes": ["The remaining notes are on the crystal's structure and ground state.", "The crystal's relaxation moved far from the starting structure.", "The magnetic order is undecided, since the lowest states are too close to rank with confidence."]}, "run_times": {"this_property": ["Our DFT code, r²SCAN+rVV10 single point with Bader charges (14 atoms, 96 k-points, spin-polarised): 2.0 min on 16 vCPUs (Intel Xeon)."]}}